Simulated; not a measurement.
{"formula": "BaSnSi3O9", "space_group": "P-6c2", "property": "point defect", "of": {"defect": "Sn vacancy"}, "method": {"name": "r²SCAN supercell at one k-point, searched from several starting structures in PBEsol, corrected for its size, and set against HSE06's band edges", "program": "VASP 6.6.1, with our DFT code for the band edges and the permittivity, and pydefect 0.10.1 for the correction", "known_error": "This sort of defect wasn't checked systematically, but donors' levels deeper than 0.1 eV were 0.4 eV from measured ones on average, and anion vacancies' 0.6 eV; formation energies were 0.5 eV off for Schottky and Frenkel pairs, nearly all in halides, and a like calculation of neutral oxygen vacancies was 0.8 eV off."}, "notes": ["Charges from +2 to −4 were calculated, in a supercell of 84 atoms whose images lie 9.9 Å apart. There, at one mean-value k-point, away from Γ, VASP relaxed 48 defect structures with PBEsol, and then, with r²SCAN, the best at each charge that the defect held. A relaxation stops, often at its first step in the second functional, once it is predicted to gain under 4 meV more in the first or 8 meV in the second, and that gain is counted. One that runs out of steps may have up to 50 meV left. The size correction (after Kumagai and Oba) uses a static permittivity of 7.2 to 8.1 by axis.", "Only the nearest neighbours are listed, so longer bonds may be left out.", "The remaining notes are on the crystal's structure and ground state.", "The gap in r²SCAN is typically 20 to 30% too narrow, by our tests."], "caution": "Some of these results are doubtful; see the notes after them.", "values": {"stable_charges": null, "transition_levels": null, "formation_energy_with_fermi_level_at_valence_band_top_eV": null, "formation_energy_with_fermi_level_in_mid_gap_eV": null}, "structure": {"cell": {"a": 6.753, "c": 9.888}, "sites": [["Ba", "2a", 0, 0, 0], ["Sn", "2c", "1/3", "2/3", 0], ["Si", "6k", 0.4479, 0.0503, 0.25], ["O", "6k", 0.4173, 0.2774, 0.25], ["O", "12l", 0.0873, 0.41, 0.1144]], "relaxed_in": "r²SCAN", "starting_structure": "a measured one from the Crystallography Open Database"}, "ground_state": {"method": "r²SCAN", "program": "our DFT code", "energy_above_hull_meV_per_atom": 0, "magnetic_order": "none"}, "notes_on_the_results": {"notes": ["The band edges are HSE06's, by our DFT code, 5.8 eV apart. Aligned by the mean electrostatic potential, HSE06's valence-band top lies 0.86 eV below r²SCAN's, and its conduction-band bottom 0.29 eV above r²SCAN's, whose gap is 4.65 eV with the supercell's settings. These values leave out spin–orbit coupling, which hardly changes the ground state's gap. Unless it is said below, a deep level stays put while those edges move, so its depth changes by that edge's shift.", "The defect's levels aren't settled, since at a charge of 0 the whole cell rearranged. Started from the same rearrangement, the perfect supercell gains nothing that matters in PBEsol, so the rearrangement is the defect's own, and reaches too far for this cell.", "The study goes on without counting those runs of the defect, so none of the numbers below is settled. As the Fermi level rises through the gap, the defect's charge goes from +1 to −1, then −2, then −3, then −4. (+1/−1) lies 1.94 eV above the valence-band top and 3.86 eV below the conduction-band bottom. It takes more than one electron at once (negative U), and there the charge 0 lies 0.18 eV higher. (−1/−2) lies 2.34 eV above the valence-band top and 3.46 eV below the conduction-band bottom. (−2/−3) lies 3.60 eV above the valence-band top and 2.20 eV below the conduction-band bottom. (−3/−4) lies 4.00 eV above the valence-band top and 1.80 eV below the conduction-band bottom.", "At a charge of −4, its 6 nearest O (at first 2.04 Å away) move about 0.3 Å outwards. At a charge of −3, with one unpaired electron and 85% of the atoms' spin on four O, its 6 nearest O (at first 2.04 Å away) move by up to 0.6 Å outwards. At a charge of −2, its 6 nearest O (at first 2.04 Å away) move by up to 0.3 Å outwards, and two O have formed a bond of 1.49 Å. At a charge of −1, with one unpaired electron and 63% of the atoms' spin on two O, its 6 nearest O (at first 2.04 Å away) move by up to 0.3 Å outwards and 0.1 Å inwards, and two O have formed a bond of 1.45 Å. At a charge of +1, with one unpaired electron and 60% of the atoms' spin on one O, one O atom nearby moves 2.2 Å, into the empty site, and then has 2 O at 1.46 Å, while one other O atom moves 1.2 Å.", "Formation energy, not settled: 8.41 eV with the Fermi level in mid-gap (8.00 eV at the valence-band top and −1.38 eV at the conduction-band bottom), under the conditions of growth that favour the defect most, with a chemical potential, counted from the element at 0 K, of −3.80 eV for Sn, in equilibrium with O₂ gas at 1000 K and 1 bar, solid SiO₂ from the Materials Project and solid BaSi₂O₅ from the Materials Project. Under the conditions that favour it least, it costs 3.80 eV more. Where the energy is below zero, the defect would form until it had moved the Fermi level.", "At a charge of −1 the defect can capture an electron from the conduction-band bottom, which frees 3.46 eV. Its luminescence isn't settled, since its levels aren't, so these numbers are only for information. The atoms then move, by 3.0 amu^½ Å in mass-weighted distance, and give 0.81 eV to phonons, so the emission peaks at 2.65 eV. Of that relaxation, 0.39 eV is the correction for the cell's size, mostly for the ions' polarisation beyond it. The motion and its forces are only those within the cell. By the forces that set off that motion, the phonons' mean energy is 87 meV, and so the Huang–Rhys factor is 9.3. That makes the band 0.63 eV wide at half its height in the cold, and 0.65 eV at 300 K. The two states' parabolas cross 2.2 eV up, which is the classical barrier to capture without light. Any error in HSE06's gap passes into these energies.", "At a charge of +2, 0 and −2 at least one starting structure didn't settle, or rearranged the whole cell, and is left out. At a charge of −2 or above, the vacancy's holes can bond the anions around it in many ways. So further starting structures brought those anions together, or moved one towards the empty site. The most promising new structures, if any, were also relaxed in r²SCAN, and count where it finds them clearly lower. A still lower one isn't ruled out. Not every starting structure settled in the search for a distortion that traps a hole at a charge of −4, so a lower state at a charge of −3 may have been missed.", "These further numbers aren't settled. Another state at a charge of 0 isn't counted, since the whole cell rearranged. If it is counted, then by r²SCAN's own states, at +2, +1, 0, −1, −2, −3 and −4, (+1/0) lies 1.22 eV above the valence-band top, and (0/−2) lies 2.50 eV above the valence-band top. At a charge of −3 the search for a trapped hole found one that is bound by 5.45 eV, but without the hole that structure relaxes in PBEsol to 0.57 eV below the counted one at −4."]}, "run_times": {"this_property": ["Our DFT code, r²SCAN single point (28 atoms, 48 k-points): 6 s on 16 vCPUs (AMD EPYC).", "Our DFT code, HSE06 single point with band energies (28 atoms, 18 k-points, bands at 1 k-point): 85 s on 16 vCPUs (AMD EPYC).", "Our DFT code, r²SCAN single point with band energies (28 atoms, 75 k-points, bands at 4 k-points): 21 s on 4 vCPUs (AMD EPYC).", "Our DFT code, r²SCAN DFPT Γ-point phonons, permittivity and Born charges with their ground state (28 atoms, 48 k-points, further k-points of its own for the field's response): 3.0 min on 4 vCPUs (AMD EPYC 9R45).", "pydefect, finite-size charge corrections, 54 runs: 2 to 7 s each on 4 vCPUs, summing to 2.7 min.", "Its runs, timed or not, include those on the perfect crystal, and any on an element, but not those behind its hull of competing phases."]}}